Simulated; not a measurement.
{"formula": "Cu(SO4)2", "space_group": "C2/m", "property": "relaxed structure and formation energy", "method": {"name": "r²SCAN+rVV10", "program": "dft", "known_error": "On crystals of molecules or chains in our tests, it missed measured formation enthalpies by 0.07 eV per atom and volumes by 3% on average. Its competing phases and elements may have used any of our builds. Put on one zero, their energies agreed within 0.13 meV per atom in nine of ten, but about one magnetic run in fifty ended in another state."}, "notes": ["The hull is built from a list of measured and predicted phases of these elements, in the same method. Most of those were relaxed by a learned potential and then loosely by DFT, which in a few left the potential's cell as it was.", "In our tests the cohesive energies of 22 transition metals missed by 0.4 eV per atom on average, and a compound carries its elements' errors in proportion.", "A label such as O1 counts that element's sites, in the structure's order.", "The formation energy is relative to fcc Cu, orthorhombic S₈ and O₂ molecules.", "Our list of phases has no other structure of this formula, so none was compared.", "Its gap is called direct or indirect in the zone of the magnetic cell, which is twice as large as the crystal's primitive cell and folds its bands.", "Without a U, the gap in r²SCAN+rVV10 of a compound with moments on an open d shell can be several times too narrow.", "r²SCAN+rVV10 can choose the wrong magnetic order, or give one to a crystal that really has none."], "caution": "Some of these results are doubtful; see the notes after them.", "values": {"formation_energy_eV_per_atom": -0.995, "energy_above_hull_meV_per_atom": 146, "cohesive_energy_eV_per_atom": 4.0, "band_gap_eV": 0.4, "gap_is_direct": false, "least_direct_gap_eV": 0.44, "density_g_per_cm3": 3.07, "volume_Å3_per_atom": 12.59, "magnetic_order": "antiferromagnetic", "kind_of_order_is_decided_in_this_method": false, "net_moment_μB_per_formula_unit": 0.0, "dimensions_of_bonding": 1, "is_polar": false, "nearest_neighbours_Å": {"S–O": 1.43, "Cu–O": 1.88}, "neighbours": {"Cu": "6 O (4 at 1.88 and 2 at 2.11 Å) [CuO₆ octahedron, uneven bonds, angles 74 to 106°]", "S": "4 O (1 at 1.43, 1 at 1.47 and 2 at 1.53 Å)", "O1": "1 S at 1.47 Å and 1 Cu at 2.11 Å (S–O–Cu 138°)", "O2": "1 S at 1.43 Å", "O3": "1 S at 1.53 Å and 1 Cu at 1.88 Å (S–O–Cu 95°)"}, "lowest_mixture_of_other_formulas": [{"formula": "CuS2O7", "space_group": "P-1", "share_of_atoms": 0.909, "formation_energy_eV_per_atom": -1.248, "structure_is_by_analogy": true}, {"formula": "O2", "space_group": "C2/m", "share_of_atoms": 0.091, "formation_energy_eV_per_atom": -0.068, "structure_is_from": "the Materials Project"}], "energy_above_that_mixture_meV_per_atom": 146}, "structure": {"cell": {"a": 8.989, "b": 6.781, "c": 4.572, "beta": 83.58}, "sites": [["Cu", "2a", 0, 0, 0], ["S", "4i", 0.2032, 0, 0.3376], ["O", "4i", 0.18, 0, 0.6614], ["O", "4i", 0.3598, 0, 0.2407], ["O", "8j", 0.1161, 0.1678, 0.212]], "relaxed_in": "r²SCAN+rVV10", "before_relaxation": {"source": "a calculated one from the Alexandria database", "space_group": "C2/m", "cell": {"a": 8.589, "b": 8.334, "c": 4.962, "beta": 90.13}, "sites": [["Cu", "2a", 0, 0, 0], ["S", "4i", 0.2226, 0, 0.3353], ["O", "4i", 0.1993, 0, 0.6259], ["O", "4i", 0.3854, 0, 0.2619], ["O", "8j", 0.1305, 0.1378, 0.1976]]}}, "notes_on_the_results": {"notes": ["DFT reaches this structure both by itself and after a learned potential has taken the relaxation's first steps. No distortion of lower symmetry was looked for, except any that an order of spins or orbitals brings, so the crystal may be unstable against one.", "The crystal's relaxation moved far from the starting structure.", "Through its 6 O, Cu shares edges with 2 S, and corners with 2 S. Through its 4 O, S shares an edge with 1 Cu, and a corner with 1 Cu.", "The strongest bonds, judged by their lengths, form chains, and the shortest contact between those is O–O at 3.00 Å.", "The magnetic order is undecided, since the lowest states are too close to rank with confidence.", "The gap depends on the order: in r²SCAN+rVV10 and on the same k-points, another state, with a net moment of 1.0 μB per formula unit, has a gap that is 0.07 eV narrower."]}, "run_times": {"relaxation_and_ground_state": ["The learned potential PET-MAD, first guess at the structure, which DFT may not use (11 atoms): 17 s on 4 vCPUs (AMD EPYC).", "r²SCAN+rVV10 single point, 3 runs (11 atoms): from 8 s (147 k-points, light settings) to 15 s (72 k-points, spin-polarised) on 4 vCPUs (AMD EPYC), summing to 37 s.", "r²SCAN+rVV10 single point, 17 runs (spin-polarised): from 6 s (11 atoms, 147 k-points, light settings) to 15 s (22 atoms, 126 k-points, light settings) on 16 vCPUs (AMD EPYC), summing to 2.8 min.", "r²SCAN+rVV10 relaxation, 7 runs (spin-polarised): from 7 s (11 atoms, 147 k-points, 2 steps) to 28 s (11 atoms, 240 k-points, 12 steps) on 16 vCPUs (AMD EPYC), summing to 1.8 min.", "r²SCAN+rVV10 single point with band energies, 2 runs (22 atoms, 144 k-points, spin-polarised): 19 s (bands at 51 k-points) and 23 s (bands at 162 k-points) on 16 vCPUs (AMD EPYC).", "Together these used 88 vCPU-minutes."]}}